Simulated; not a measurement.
{"series": "Permittivity and gap: perovskite SrTiO₃ with n times 2 Gd for Sr and 1 Sr vacancy, in the lowest arrangement found, stress-free", "what_changes": "the share", "about": "These values are gathered from the members' own records, and the series may have further members that aren't given here. A pair of members is compared in the methods that have both. The methods disagree on it if two put it in opposite orders, each by more than any stated margin, and it's otherwise too close to tell if one is within that margin. Signs are counted likewise. A percentage is null where the mean size is within the margin. Agreement between methods doesn't show that they're right.", "quantities": [{"quantity": "1000 over the mean static permittivity", "methods_and_checks": [{"for": ["n = 0"], "about": "DFT in VASP at 0 K, in small ordered cells, from structures that the learned potential PET-MAD proposed. Each functional has its own relaxations. A ferroelectric cell's permittivity is that of one frozen domain. So a dopant or strain that makes it more polar can lower it here, and yet raise it at room temperature, by bringing the Curie point nearer. No such permittivity has a check against measurements. Of the checks against measurements that bear on such cells, r²SCAN+rVV10 passed 2 and missed 2, as the members' records say. Undoped SrTiO₃ is slightly ferroelectric here in r²SCAN+rVV10 and PBEsol, but not in the LDA, so a change that undoes this can raise its permittivity. The real crystal isn't polar even when cold, because of its ions' quantum motion, which is left out here."}, {"for": ["n = 1 in 8 formula units, Sr₅Gd₂Ti₈O₂₄", "n = 1 in 4 formula units, SrGd₂Ti₄O₁₂"], "about": "DFT in VASP at 0 K, in small ordered cells, from structures that the learned potential PET-MAD proposed. Each functional has its own relaxations. A ferroelectric cell's permittivity is that of one frozen domain. So a dopant or strain that makes it more polar can lower it here, and yet raise it at room temperature, by bringing the Curie point nearer. No such permittivity has a check against measurements. Of the checks against measurements that bear on such cells, r²SCAN+rVV10 passed 2 and missed 3, as the members' records say. It missed the check of changes with doping and alloying. A doped cell is one arrangement in one shape of cell, either of which can decide the sign of a change. Undoped SrTiO₃ is slightly ferroelectric here in r²SCAN+rVV10 and PBEsol, but not in the LDA, so a change that undoes this can raise its permittivity. The real crystal isn't polar even when cold, because of its ions' quantum motion, which is left out here."}], "members": [{"member": "n = 0", "note": "By formal charges, its ions' shifts give a polarisation in µC/cm² of 8.6 in r²SCAN+rVV10, 13.5 in PBEsol and 0 in the LDA. Its own record lists a doubt.", "r²SCAN+rVV10": 1.5, "PBEsol": 3.1, "LDA": 1.5}, {"member": "n = 1 in 8 formula units, Sr₅Gd₂Ti₈O₂₄", "note": "By formal charges, its ions' shifts give a polarisation in µC/cm² of 37.1 in r²SCAN+rVV10, 39.9 in PBEsol and 35.2 in the LDA. Its own record lists a doubt.", "r²SCAN+rVV10": 14.8, "PBEsol": 14.9, "LDA": 15.6}, {"member": "n = 1 in 4 formula units, SrGd₂Ti₄O₁₂", "note": "By formal charges, its ions' shifts give a polarisation in µC/cm² of 28.4 in r²SCAN+rVV10, 29.9 in PBEsol and 27.8 in the LDA. Its own record lists a doubt.", "r²SCAN+rVV10": 16.7, "PBEsol": 16.4, "LDA": 19.0}], "agreement": {"margin": 0.4, "all methods": {"on_each_member's_sign": {"agree": 3, "disagree": 0}, "on_each_pair's_order": {"agree": 3, "disagree": 0}}, "PBEsol against r²SCAN+rVV10": {"on_each_member's_sign": {"agree": 3, "disagree": 0}, "on_each_pair's_order": {"agree": 3, "disagree": 0}, "mean_difference": 0.467, "mean_absolute_difference_as_percent_of_the_mean_size": 6.1, "mean_absolute_difference_in_changes_between_members_as_percent_of_their_mean_size": 12.5}, "LDA against r²SCAN+rVV10": {"on_each_member's_sign": {"agree": 3, "disagree": 0}, "on_each_pair's_order": {"agree": 3, "disagree": 0}, "mean_difference": 1.03, "mean_absolute_difference_as_percent_of_the_mean_size": 9.4, "mean_absolute_difference_in_changes_between_members_as_percent_of_their_mean_size": 15.1}}}, {"quantity": "the permittivity between fields of ±1 MV/cm along the most polarisable axis", "methods_and_checks": [{"for": ["n = 0"], "about": "DFT in VASP at 0 K, in small ordered cells, from structures that the learned potential PET-MAD proposed. Each functional has its own relaxations. Of the checks against measurements that bear on such cells, r²SCAN+rVV10 passed none and missed 1, as the members' records say."}, {"for": ["n = 1 in 8 formula units, Sr₅Gd₂Ti₈O₂₄", "n = 1 in 4 formula units, SrGd₂Ti₄O₁₂"], "about": "DFT in VASP at 0 K, in small ordered cells, from structures that the learned potential PET-MAD proposed. Each functional has its own relaxations. Of the checks against measurements that bear on such cells, r²SCAN+rVV10 passed none and missed 1, as the members' records say. A doped cell is one arrangement in one shape of cell, either of which can decide the sign of a change."}], "members": [{"member": "n = 0", "note": "The field switches it in r²SCAN+rVV10 and PBEsol. Its own record lists a doubt.", "r²SCAN+rVV10": 239.0, "PBEsol": 267.0, "LDA": 195.0}, {"member": "n = 1 in 8 formula units, Sr₅Gd₂Ti₈O₂₄", "note": "Its own record lists a doubt.", "r²SCAN+rVV10": 86.7, "PBEsol": 85.4, "LDA": 81.1}, {"member": "n = 1 in 4 formula units, SrGd₂Ti₄O₁₂", "note": "Its own record lists a doubt.", "r²SCAN+rVV10": 85.1, "PBEsol": 87.0, "LDA": 68.0}], "agreement": {"margin": 5.8, "all methods": {"on_each_member's_sign": {"agree": 3, "disagree": 0}, "on_each_pair's_order": {"agree": 2, "disagree": 0, "too_close_to_tell": 1}}, "PBEsol against r²SCAN+rVV10": {"on_each_member's_sign": {"agree": 3, "disagree": 0}, "on_each_pair's_order": {"agree": 2, "disagree": 0, "too_close_to_tell": 1}, "mean_difference": 9.53, "mean_absolute_difference_as_percent_of_the_mean_size": 7.6, "mean_absolute_difference_in_changes_between_members_as_percent_of_their_mean_size": 19.0}, "LDA against r²SCAN+rVV10": {"on_each_member's_sign": {"agree": 3, "disagree": 0}, "on_each_pair's_order": {"agree": 2, "disagree": 0, "too_close_to_tell": 1}, "mean_difference": -22.2, "mean_absolute_difference_as_percent_of_the_mean_size": 16.2, "mean_absolute_difference_in_changes_between_members_as_percent_of_their_mean_size": 25.0}}}, {"quantity": "the gap, in eV", "methods_and_checks": [{"for": ["n = 0"], "about": "DFT in VASP at 0 K, in small ordered cells, from structures that the learned potential PET-MAD proposed. Each functional has its own relaxations, but for the hybrids and any G₀W₀, which are on the r²SCAN+rVV10 structures. Of the checks against measurements that bear on such cells, HSE06 passed 1 and missed none, as the members' records say."}, {"for": ["n = 1 in 8 formula units, Sr₅Gd₂Ti₈O₂₄", "n = 1 in 4 formula units, SrGd₂Ti₄O₁₂"], "about": "DFT in VASP at 0 K, in small ordered cells, from structures that the learned potential PET-MAD proposed. Each functional has its own relaxations, but for the hybrids and any G₀W₀, which are on the r²SCAN+rVV10 structures. Of the checks against measurements that bear on such cells, HSE06 passed 1 and missed none, as the members' records say. A doped cell is one arrangement in one shape of cell, either of which can decide the sign of a change."}], "members": [{"member": "n = 0", "note": "Its own record lists a doubt.", "r²SCAN+rVV10": 2.38, "PBEsol": 2.12, "LDA": 1.98, "HSE06": 3.49, "dielectric-dependent hybrid": 3.42}, {"member": "n = 1 in 8 formula units, Sr₅Gd₂Ti₈O₂₄", "note": "Its own record lists a doubt.", "r²SCAN+rVV10": 2.31, "PBEsol": 1.92, "LDA": 1.89, "HSE06": 3.46, "dielectric-dependent hybrid": 3.48}, {"member": "n = 1 in 4 formula units, SrGd₂Ti₄O₁₂", "note": "Its own record lists a doubt.", "r²SCAN+rVV10": 2.95, "PBEsol": 2.54, "LDA": 2.52, "HSE06": 4.14, "dielectric-dependent hybrid": 4.11}], "agreement": {"margin": 0.02, "all methods": {"on_each_member's_sign": {"agree": 3, "disagree": 0}, "on_each_pair's_order": {"agree": 2, "disagree": 1}}, "PBEsol against r²SCAN+rVV10": {"on_each_member's_sign": {"agree": 3, "disagree": 0}, "on_each_pair's_order": {"agree": 3, "disagree": 0}, "mean_difference": -0.353, "mean_absolute_difference_as_percent_of_the_mean_size": 13.9, "mean_absolute_difference_in_changes_between_members_as_percent_of_their_mean_size": 23.4}, "LDA against r²SCAN+rVV10": {"on_each_member's_sign": {"agree": 3, "disagree": 0}, "on_each_pair's_order": {"agree": 3, "disagree": 0}, "mean_difference": -0.417, "mean_absolute_difference_as_percent_of_the_mean_size": 16.4, "mean_absolute_difference_in_changes_between_members_as_percent_of_their_mean_size": 4.7}, "HSE06 against r²SCAN+rVV10": {"on_each_member's_sign": {"agree": 3, "disagree": 0}, "on_each_pair's_order": {"agree": 3, "disagree": 0}, "mean_difference": 1.15, "mean_absolute_difference_as_percent_of_the_mean_size": 45.2, "mean_absolute_difference_in_changes_between_members_as_percent_of_their_mean_size": 12.5}, "dielectric-dependent hybrid against r²SCAN+rVV10": {"on_each_member's_sign": {"agree": 3, "disagree": 0}, "on_each_pair's_order": {"agree": 2, "disagree": 1}, "mean_difference": 1.12, "mean_absolute_difference_as_percent_of_the_mean_size": 44.1, "mean_absolute_difference_in_changes_between_members_as_percent_of_their_mean_size": 20.3}}}]}